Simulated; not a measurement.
{"formula": "PdAg5Zn6", "space_group": "Immm", "property": "orbital make-up of the electronic states", "method": {"name": "r²SCAN, with Löwdin's projections of the states", "program": "our DFT code", "known_error": "In our tests on 61 crystals, our DFT code and VASP agreed within 0.05 eV on a centre and 1 point on a share nine times in ten, but another choice of orbitals often changes a share by 10 to 60% of itself, and typically moves a centre by 0.1 eV, or by 0.3 for an early metal's d and 0.7 for a metal's p."}, "notes": ["Our DFT code projects the states on free atoms' orbitals, made orthogonal by Löwdin's method, and our own script averages over energy, so counts and shares are approximate.", "A shell's centre is the mean energy of the middle 80% of its filled states, over all its element's atoms, and its marks are the means around their 10% and 90% points. Its count includes its share of the bonds, so a formally empty shell has one too.", "In our tests against measurement (in arXiv:1505.05245 and arXiv:2007.11150), r²SCAN put the d states of Zn and Cd 1.6 to 3.2 eV too high.", "Energies are from the Fermi level, and states are counted down to −12 eV, or −17 for Zn 3d. A shell may have gaps between its marks, so its centre is a mean and needn't be a level. Weight in a distant band can pull a mark far out, and the centre too.", "Densities of states are of both spins, and are converged to about 5%, except beside narrow peaks and in dips. Those at the Fermi level are averaged over about 0.1 eV, so beside a steep edge they take in its tail."], "caution": "Some of these results are doubtful; see the notes after them.", "structure": {"cell": {"a": 4.422, "b": 6.225, "c": 13.291}, "sites": [["Pd", "2a", 0, 0, 0], ["Ag", "2d", 0.5, 0, 0.5], ["Ag", "4i", 0, 0, 0.3346], ["Ag", "4j", 0.5, 0, 0.1741], ["Zn", "4h", 0, 0.2661, 0.5], ["Zn", "8l", 0, 0.2422, 0.1611]], "relaxed_in": "r²SCAN", "starting_structure": "a calculated one from the Alexandria database"}, "values": {"filled_shells": {"Pd 4d": {"electrons_per_atom": 9.6, "centre_eV": -3.27, "lower_mark_eV": -5.4, "upper_mark_eV": -2.0}, "Ag 4d": {"electrons_per_atom": 9.9, "centre_eV": -5.39, "lower_mark_eV": -7.0, "upper_mark_eV": -4.3}, "Zn 3d": {"electrons_per_atom": 10.0, "centre_eV": -7.75, "lower_mark_eV": -8.1, "upper_mark_eV": -6.8}}, "states_at_the_fermi_level_per_eV_per_atom": 0.25, "mean_states_per_eV_per_atom_in_ranges_from_the_fermi_level": {"−1.5 to 0 eV": 0.3, "−0.3 to 0 eV": 0.28, "0 to 0.3 eV": 0.23, "0 to 1.5 eV": 0.21}, "shares_at_the_fermi_level_percent": {"Ag 4d": 6, "Pd 4d": 5, "Zn 3d": 1, "the rest": 87}, "states_at_the_fermi_level_per_eV_per_atom_of_its_element": {"Pd 4d": 0.16, "Ag 4d": 0.037, "Zn 3d": 0.005}}, "ground_state": {"method": "r²SCAN", "program": "our DFT code", "energy_above_hull_meV_per_atom": 26, "magnetic_order": "none"}, "notes_on_the_results": {"notes": ["Within 1.5 eV of the Fermi level the density of states, per eV and atom and averaged over about 0.1 eV, is highest (0.36) at −1.35 eV. Within 1.5 eV of the Fermi level it is lowest (0.18) at the upper end of that range.", "The rest of the states lies in shells that aren't named, such as most elements' outer s, or in no orbital, as between the atoms. At the Fermi level it is so large that the named shells are a poor description. Most metals' empty p shells aren't projected on, so their neighbours' counts and shares take in part of that weight.", "The remaining notes are on the crystal's structure and ground state.", "The crystal's relaxation moved far from the starting structure."]}, "run_times": {"this_property": ["Our DFT code, r²SCAN single point with density of states (12 atoms, 9×9×9 k-mesh, 16×16×16 k-mesh for the density of states): 38 s on 16 vCPUs (AMD EPYC)."]}}